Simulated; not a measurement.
{"series": "Gd on Bi's site in different crystals", "what_changes": "the host, in order of its band gap", "about": "These values are gathered from the members' own records, and the series may have further members that aren't given here. A pair of members is compared in the methods that have both. The methods disagree on it if two put it in opposite orders, each by more than any stated margin, and it's otherwise too close to tell if one is within that margin. Signs are counted likewise. A percentage is null where the mean size is within the margin. Agreement between methods doesn't show that they're right.", "quantities": [{"quantity": "formation energy from the elements at 0 K, with the Fermi level in mid-gap, in eV", "methods_and_checks": ["The guest comes from its element at 0 K, and any atom that it replaces returns to its own, so no compound limits their chemical potentials. The Fermi level is in the middle of HSE06's gap, and each method has its own lowest charge there. The elements have r²SCAN's structures and magnetic orders in each method, but for weak moments and moves worth under 0.05 eV, and any change that r²SCAN found in a larger supercell is added in each. Unless it's noted otherwise, the r²SCAN and rev-vdW-DF2 values are VASP's, shifted by our DFT code's difference from it on single points in r²SCAN. The HSE06 value comes from the same code and supercells as its levels, with no dispersion forces. The rev-vdW-DF2 value comes from single points in VASP on r²SCAN's structures and spins, at each charge within 0.5 eV of the lowest in r²SCAN. HSE06's and rev-vdW-DF2's formation energies haven't been checked against measurements."], "members": [{"member": "BiSbTe3 (P2/m)", "note": "The 4f electrons of Gd are held in the core, in the metal too, which may move all these values alike by some tenths of an eV. Its 4f electrons are held in the core.", "r²SCAN+rVV10": -3.28, "HSE06": -3.4, "rev-vdW-DF2": -2.75}, {"member": "Bi2Se3 (R-3m)", "note": "The 4f electrons of Gd are held in the core, in the metal too, which may move all these values alike by some tenths of an eV. Its 4f electrons are held in the core.", "r²SCAN+rVV10": -4.15, "HSE06": -4.26, "rev-vdW-DF2": -3.6}, {"member": "Bi2Te3 (R-3m)", "note": "The 4f electrons of Gd are held in the core, in the metal too, which may move all these values alike by some tenths of an eV. Its 4f electrons are held in the core.", "r²SCAN+rVV10": -3.29, "HSE06": -3.42, "rev-vdW-DF2": -2.69}], "agreement": {"margin": 0.1, "all methods": {"on_each_member's_sign": {"agree": 3, "disagree": 0}, "on_each_pair's_order": {"agree": 2, "disagree": 0, "too_close_to_tell": 1}}, "HSE06 against r²SCAN+rVV10": {"on_each_member's_sign": {"agree": 3, "disagree": 0}, "on_each_pair's_order": {"agree": 2, "disagree": 0, "too_close_to_tell": 1}, "mean_difference": -0.12, "mean_absolute_difference_as_percent_of_the_mean_size": 3.4, "mean_absolute_difference_in_changes_between_members_as_percent_of_their_mean_size": 2.3}, "rev-vdW-DF2 against r²SCAN+rVV10": {"on_each_member's_sign": {"agree": 3, "disagree": 0}, "on_each_pair's_order": {"agree": 2, "disagree": 0, "too_close_to_tell": 1}, "mean_difference": 0.56, "mean_absolute_difference_as_percent_of_the_mean_size": 15.7, "mean_absolute_difference_in_changes_between_members_as_percent_of_their_mean_size": 8.0}}}]}